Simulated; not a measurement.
{"formula": "BaPdCr2O8", "space_group": "P-3", "property": "core-level shift in X-ray photoemission", "of": {"line": "O 1s", "reference": "IrO₂, in space group 136"}, "method": {"name": "r²SCAN without spin–orbit coupling, with a core electron taken out of one atom in a supercell of 36 atoms, and the valence electrons relaxed (ΔSCF). Our own script subtracts the reference crystal's result", "program": "VASP 6.6.1, with our DFT code and pydefect 0.10.1 for a charged supercell's images", "known_error": "Our only tests on magnets were ten lines of Fe, Co, Ni, NiO, Co₃Sn₂S₂, CuBi₂O₄ and VN (to which r²SCAN gives moments), of which divalent Cu's lay 1.5 eV below the measured one, and the others from 0.7 below to 0.4 above, while in ionic oxides without moments most lines were about 1 eV too high."}, "notes": ["The spins were started in the crystal's ferromagnetic order. The reference, IrO₂, is calculated with no moments allowed, so any shift includes what the moments themselves do.", "The hole leaves the supercell charged. The screening part includes a correction of +0.49 eV for its periodic images, with the electrons' permittivity of 4.6 to 5.6 that our DFT code gives in PBEsol+U.", "Counted from the valence band's top, as the known error's measurements of such crystals are too, a shift tells as much of that top as of the atom's charge. Counted from the Fermi level, as most spectra are, the line would lie higher by up to that top's real distance from the conduction band. The top is r²SCAN's, whose error differs between kinds of state, so a small shift between two crystals with unlike tops may be the functional's.", "The sites of O are numbered as the structure lists them, and a value without a site is the mean over its atoms.", "A positive shift is a higher binding energy than the reference's. The initial-state part is from the level's depth in the ground state, and the screening part is positive where the hole is screened less well than in the reference. Satellites, vibrations and surfaces are left out.", "The level's depth is from the crystal's own cell, and the screening part from two runs of the supercell with the same settings, with the hole and without. There the hole's atom is a species of its own, and the others may have softer PAW files.", "The reference was calculated at its measured structure.", "The remaining notes are on the crystal's structure and ground state.", "r²SCAN can choose the wrong magnetic order, or give one to a crystal that really has none."], "caution": "The crystal's structure or ground state is in some doubt; see the notes after the results.", "values": {"binding_energy_from_the_valence_band_top_eV": 529.15, "binding_energy_shift_eV": -0.85, "initial_state_part_eV": -1.56, "screening_part_eV": 0.71, "binding_energy_from_the_valence_band_top_by_site_eV": {"O1": 529.05, "O2": 529.18}, "binding_energy_shift_by_site_eV": {"O1": -0.95, "O2": -0.82}, "initial_state_part_by_site_eV": {"O1": -1.65, "O2": -1.53}, "screening_part_by_site_eV": {"O1": 0.71, "O2": 0.71}, "counted_from": "the valence band's top", "reference_counted_from": "the Fermi level"}, "structure": {"cell": {"a": 5.247, "c": 7.489}, "sites": [["Ba", "1a", 0, 0, 0], ["Pd", "1b", 0, 0, 0.5], ["Cr", "2d", "1/3", "2/3", 0.2526], ["O", "2d", "1/3", "2/3", 0.0343], ["O", "6g", 0.0697, 0.3399, 0.3181]], "relaxed_in": "r²SCAN", "starting_structure": "a calculated one from the Alexandria database"}, "ground_state": {"method": "r²SCAN", "program": "our DFT code", "energy_above_hull_meV_per_atom": 40, "magnetic_order": "ferromagnetic", "kind_of_order_is_decided_in_this_method": false}, "notes_on_the_results": {"notes": ["The remaining notes are on the crystal's structure and ground state.", "The magnetic order is undecided, since the lowest states are too close to rank with confidence.", "The gap depends on the order: in r²SCAN and on the same k-points, another state, with opposed spins and no net moment, has a gap that is 0.06 eV wider.", "Without a U, the gap in r²SCAN of a compound with moments on an open d shell can be several times too narrow."]}, "run_times": {"this_property": ["Our DFT code, PBEsol+U DFPT permittivity and Born charges with their ground state (12 atoms, 192 k-points, further k-points of its own for the field's response, spin-polarised): 32 s on 16 vCPUs (AMD EPYC).", "pydefect, image-charge correction: 2 s on 4 vCPUs (AMD EPYC).", "Its runs, timed or not, include those on its reference."]}}